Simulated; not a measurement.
{"formula": "Y2IrZnC", "space_group": "P4/mmm", "property": "Bader charges", "method": {"name": "r²SCAN, with Bader's analysis of the density", "program": "our DFT code", "known_error": "In our tests on over 100 crystals, our DFT code's and VASP's mean charges of an element differed by 0.01 e in the median, and by about 0.3 e at most, in perchlorates, where our DFT code's match a calculation with all the electrons."}, "notes": ["A Bader charge is not an oxidation state: in a salt it's usually smaller, and in an alloy it also counts how the atoms share the space.", "Our own script averages the atoms' charges, and gives any maximum of the density on a bond between two like atoms of a non-metal or metalloid to those atoms.", "Electrons between the atoms, as in an electride, count as an atom's unless the density has a maximum there.", "The values leave out spin–orbit coupling."], "structure": {"cell": {"a": 4.99, "c": 3.84}, "sites": [["Y", "2e", 0, 0.5, 0.5], ["Ir", "1a", 0, 0, 0], ["Zn", "1c", 0.5, 0.5, 0], ["C", "1b", 0, 0, 0.5]], "relaxed_in": "r²SCAN", "starting_structure": "a calculated one from the Alexandria database"}, "values": {"mean_charges_e": {"Y": 1.71, "Ir": -0.95, "Zn": -1.03, "C": -1.44}, "mean_basin_volumes_Å3": {"Y": 15.7, "Ir": 26.4, "Zn": 26.1, "C": 11.7}}, "ground_state": {"method": "r²SCAN", "program": "our DFT code", "energy_above_hull_meV_per_atom": 63, "magnetic_order": "none"}, "run_times": {"this_property": ["Our DFT code, r²SCAN single point with Bader charges (5 atoms, 882 k-points): 13 s on 4 vCPUs (AMD EPYC)."]}}